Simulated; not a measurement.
{"formula": "RhIrZn2", "space_group": "Cm", "property": "relaxed structure and formation energy", "method": {"name": "r²SCAN", "program": "dft", "known_error": "On alloys and other crystals with few anions or none in our tests, it missed measured formation enthalpies by 0.05 eV per atom and volumes by 1.5% on average. Its competing phases and elements may have used any of our builds. Put on one zero, their energies agreed within 0.13 meV per atom in nine of ten, but about one magnetic run in fifty ended in another state."}, "notes": ["A learned potential took the relaxation's first steps, and DFT finished it. No distortion of lower symmetry was looked for, except any that an order of spins or orbitals brings, so the crystal may be unstable against one.", "The values with spin–orbit coupling rest on a further run, with no atom moved. All the others leave it out.", "The hull is built from a list of measured and predicted phases of these elements, in the same method. Most of those were relaxed by a learned potential and then loosely by DFT, which in a few left the potential's cell as it was.", "In our tests the cohesive energies of 22 transition metals missed by 0.4 eV per atom on average, and a compound carries its elements' errors in proportion.", "The states at the Fermi level are averaged over about 0.1 eV.", "A label such as Zn1 counts that element's sites, in the structure's order.", "The formation energy is relative to fcc Rh, fcc Ir and hcp Zn.", "Our list of phases has no other structure of this formula, so none was compared."], "structure": {"cell": {"a": 9.59, "b": 2.778, "c": 4.475, "beta": 113.09}, "sites": [["Rh", "2a", 0, 0, 0], ["Ir", "2a", 0.2659, 0, 0.5927], ["Zn", "2a", 0.5175, 0, 0.5057], ["Zn", "2a", 0.7493, 0, 0.0873]], "relaxed_in": "r²SCAN", "before_relaxation": {"source": "a calculated one from the Alexandria database", "space_group": "Cm", "cell": {"a": 9.709, "b": 2.802, "c": 4.542, "beta": 113.62}, "sites": [["Rh", "2a", 0, 0, 0], ["Ir", "2a", 0.2634, 0, 0.5889], ["Zn", "2a", 0.5148, 0, 0.5042], ["Zn", "2a", 0.7496, 0, 0.0857]]}}, "values": {"formation_energy_eV_per_atom": -0.3, "energy_above_hull_meV_per_atom": 43, "cohesive_energy_eV_per_atom": 4.18, "band_gap_eV": 0.0, "states_at_fermi_level_per_eV_per_atom": 0.3, "unenhanced_sommerfeld_coefficient_mJ_per_K2_per_mol_of_atoms": 0.71, "density_g_per_cm3": 12.9, "volume_Å3_per_atom": 13.71, "magnetic_order": "none", "formation_energy_with_spin_orbit_eV_per_atom": -0.297, "band_gap_with_spin_orbit_eV": 0.0, "states_at_fermi_level_with_spin_orbit_per_eV_per_atom": 0.31, "dimensions_of_bonding": 3, "is_polar": true, "nearest_neighbours_Å": {"Rh–Zn": 2.58, "Ir–Zn": 2.59}, "neighbours": {"Rh": "7 Zn at 2.58 to 2.67 Å, 3 Ir (2 at 2.66 and 1 at 2.87 Å) and 2 Rh at 2.78 Å [anticuboctahedron]", "Ir": "7 Zn at 2.59 to 2.67 Å, 3 Rh (2 at 2.66 and 1 at 2.87 Å) and 2 Ir at 2.78 Å [anticuboctahedron]", "Zn1": "3 Ir (1 at 2.59 and 2 at 2.65 Å), 4 Rh (2 at 2.60 and 2 at 2.67 Å) and 5 Zn (1 at 2.68, 2 at 2.78 and 2 at 2.88 Å) [anticuboctahedron]", "Zn2": "3 Rh (1 at 2.58 and 2 at 2.66 Å), 4 Ir (2 at 2.60 and 2 at 2.67 Å) and 5 Zn (1 at 2.68, 2 at 2.78 and 2 at 2.88 Å) [anticuboctahedron]"}, "lowest_mixture_of_other_formulas": [{"formula": "Rh3Zn4", "space_group": "R-3", "share_of_atoms": 0.583, "formation_energy_eV_per_atom": -0.451, "structure_is_from": "Alexandria"}, {"formula": "IrZn", "space_group": "C2/m", "share_of_atoms": 0.25, "formation_energy_eV_per_atom": -0.24, "structure_is_from": "OQMD"}, {"formula": "Ir3Zn", "space_group": "Imm2", "share_of_atoms": 0.167, "formation_energy_eV_per_atom": -0.122, "structure_is_from": "OQMD"}], "energy_above_that_mixture_meV_per_atom": 43}, "notes_on_the_results": {"notes": ["No lower state came from starting with parallel or opposed spins."]}, "run_times": {"relaxation_and_ground_state": ["The learned potential PET-MAD, first guess at the structure, which DFT may not use (4 atoms): 10 s on 4 vCPUs (AMD EPYC).", "r²SCAN single point, 8 runs: from 8 s (4 atoms, 640 k-points, light settings) to 30 s (8 atoms, 320 k-points, spin-polarised, light settings) on 4 vCPUs (AMD EPYC), summing to 2.2 min.", "r²SCAN single point, 2 runs (8 atoms, 320 k-points, spin-polarised, light settings): 14 to 17 s each on 16 vCPUs (AMD EPYC).", "r²SCAN relaxation (4 atoms, 648 k-points, 6 steps): 22 s on 4 vCPUs (AMD EPYC).", "r²SCAN relaxation (4 atoms, 4,096 k-points, 6 steps): 36 s on 16 vCPUs (AMD EPYC).", "r²SCAN single point with band energies (4 atoms, 972 k-points, bands at 1,029 k-points): 12 s on 16 vCPUs (AMD EPYC).", "r²SCAN single point with density of states (4 atoms, 3,159 k-points): 15 s on 16 vCPUs (AMD EPYC).", "r²SCAN+SOC single point with density of states (4 atoms, 3,159 k-points): 59 s on 16 vCPUs (AMD EPYC).", "Together these used 52 vCPU-minutes."]}}